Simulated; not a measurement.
{"formula": "Li7AuN2", "space_group": "Cmmm", "property": "refractive index and optical absorption", "method": {"name": "r²SCAN by independent particles, moved to HSE06's gap, without excitons, local fields, phonons or spin–orbit coupling", "program": "dft", "known_error": "In our tests on 54 crystals with direct gaps over 1.2 eV, it missed the refractive index measured below the gap by 3% on average, while Abbe numbers were about a quarter too high, and absorption near the edge was often only half the measured."}, "notes": ["If p, d or f levels of Au form a band edge, spin–orbit coupling mixes them, which can shrink the spread between polarisations.", "Coordinates of k are in the reciprocal axes of the conventional cell.", "The remaining notes are on the crystal's structure and ground state.", "The ground state's two gaps alone don't show whether spin–orbit coupling has inverted the bands."], "caution": "Some of these results are doubtful; see the notes after them.", "structure": {"cell": {"a": 6.382, "b": 10.412, "c": 3.836}, "sites": [["Li", "2a", 0, 0, 0], ["Li", "4j", 0, 0.1914, 0.5], ["Li", "8p", 0.1908, 0.3449, 0], ["Au", "2c", 0.5, 0, 0.5], ["N", "4i", 0, 0.188, 0]], "relaxed_in": "r²SCAN", "starting_structure": "a calculated one from the Alexandria database"}, "values": {"refractive_index_at_long_wavelengths": 3.49, "electronic_permittivity": 12.2, "refractive_index_at_589_nm": 4.27, "refractive_index_at_589_nm_by_polarisation": {"along a": 4.63, "along b": 4.8, "along c": 3.25}, "birefringence_at_long_wavelengths": 1.192, "birefringence_at_589_nm": 1.549, "abbe_number": null, "onset_of_direct_absorption_at_1_per_μm_eV": 0.35, "onset_above_band_gap_eV": 0.03, "onset_of_direct_absorption_at_10_per_μm_eV": 1.35, "direct_absorption_at_589_nm_per_μm": 25, "efficiency_of_an_ideal_solar_cell_0.5_μm_thick_by_direct_absorption_percent": 5.7}, "ground_state": {"method": "r²SCAN", "program": "dft", "energy_above_hull_meV_per_atom": 15, "magnetic_order": "none"}, "notes_on_the_results": {"notes": ["Every transition is moved up by 0.06 eV, which makes the least direct gap 0.32 eV, as in HSE06. That is also its band gap.", "The transition across r²SCAN's least direct gap, at the zone-boundary point k = (0, 0, 0.5), is allowed: its Kane energy 2|p|²/m is 2.30 eV, as a mean over polarisations (0.00 along a, 0.00 along b and 6.9 along c).", "Some polarisation reaches 1 per μm at 0.32 eV, and at 1.00 eV all of them do, a spread of 0.68 eV. By axis, it is first reached at 1.00 eV along a, 0.75 eV along b and 0.32 eV along c.", "Up to 7 eV, the mean ε₂, smoothed by 0.1 eV, has peaks of 14 at 2.7 eV and 3.9 at 6.2 eV.", "Light of 589 nm lies above the direct gap, so the index there is the real part of a complex one, which we haven't tested and which can change fast with the wavelength. The mean index doesn't rise from 656 nm to 486, where it is 3.46 and 3.39, so it has no Abbe number.", "Sunlight (AM1.5G) offers 68.7 mA/cm² above the band gap of 0.32 eV, of which a film 500 nm thick on a mirror, with no reflection at its front, absorbs 67.1. With only the radiative loss of a perfect absorber with that gap, a film's efficiency would be 5.7%.", "Spin–orbit coupling, which is left out, narrows the least direct gap by 0.09 eV, and may move the onsets by as much.", "Spin–orbit coupling may invert these bands, which would make this spectrum's edge false.", "The onsets share the error of HSE06's gap. In our tests on 27 semiconductors to which it gave under 1 eV, HSE06 missed the measured gap by 0.2 eV on average.", "The remaining notes are on the crystal's structure and ground state.", "In r²SCAN, a gap as narrow as this crystal's is often half the real one, or less."]}, "run_times": {"this_property": ["HSE06 single point with band energies, 3 runs (10 atoms, 147 k-points, bands at 5 k-points): 17 to 23 s each on 16 vCPUs (Intel Xeon), summing to 59 s.", "r²SCAN single point with independent-particle optics (10 atoms, 240 k-points, 60-point k-mesh for the optics, 54 bands, k·p interpolation between the k-points): 51 s on 4 vCPUs (Intel Xeon).", "r²SCAN single point with independent-particle optics (10 atoms, 240 k-points, 1 k-point for the optics, 13 empty bands): 19 s on 4 vCPUs (Intel Xeon).", "Together these used 20 vCPU-minutes."]}}